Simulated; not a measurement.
{"formula": "Ba2AgZrTe5", "space_group": "Cmc2_1", "property": "orbital make-up of the electronic states", "method": {"name": "r²SCAN+rVV10, with Löwdin's projections of the states", "program": "our DFT code", "known_error": "In our tests on 61 crystals, our DFT code and VASP agreed within 0.05 eV on a centre and 1 point on a share nine times in ten, but another choice of orbitals often changes a share by 10 to 60% of itself, and typically moves a centre by 0.1 eV, or by 0.3 for an early metal's d and 0.7 for a metal's p."}, "notes": ["Our DFT code projects the states on free atoms' orbitals, made orthogonal by Löwdin's method, and our own script averages over energy, so counts and shares are approximate.", "A shell's centre is the mean energy of the middle 80% of its filled states, over all its element's atoms, and its marks are the means around their 10% and 90% points. Its count includes its share of the bonds, so a formally empty shell has one too.", "Energies are from the Fermi level, and states are counted down to −12 eV, or −17 for Ba 5p, Zr 4d, Te 5s and Te 5p. A shell may have gaps between its marks, so its centre is a mean and needn't be a level. Weight in a distant band can pull a mark far out, and the centre too.", "Densities of states are of both spins, and are converged to about 5%, except beside narrow peaks and in dips. Those at the Fermi level are averaged over about 0.1 eV, so beside a steep edge they take in its tail.", "The rest of the states lies in shells that aren't named, such as most elements' outer s, or in no orbital, as between the atoms. Most metals' empty p shells aren't projected on, so their neighbours' counts and shares take in part of that weight.", "The empty d shell of Ba is projected on for the shares, and not for the counts.", "The d shell of Ba is wide enough to take in part of the neighbours' states, so its weight at the Fermi level can be too high.", "These states are calculated without spin–orbit coupling, which would split Ba 5p and Te 5p."], "values": {"filled_shells": {"Ag 4d": {"electrons_per_atom": 9.8, "centre_eV": -4.36, "lower_mark_eV": -4.8, "upper_mark_eV": -2.6}, "Ba 5p": {"electrons_per_atom": 6.0, "centre_eV": -13.02, "lower_mark_eV": -13.2, "upper_mark_eV": -12.3}, "Zr 4d": {"electrons_per_atom": 2.8, "centre_eV": -2.5, "lower_mark_eV": null, "upper_mark_eV": -0.9}, "Te 5s": {"electrons_per_atom": 1.8, "centre_eV": -10.49, "lower_mark_eV": -11.5, "upper_mark_eV": -8.8}, "Te 5p": {"electrons_per_atom": 4.8, "centre_eV": -1.98, "lower_mark_eV": -4.0, "upper_mark_eV": -0.5}}, "states_at_the_fermi_level_per_eV_per_atom": 0.42, "mean_states_per_eV_per_atom_in_ranges_from_the_fermi_level": {"−1.5 to 0 eV": 0.83, "−0.3 to 0 eV": 0.47, "0 to 0.3 eV": 0.32, "0 to 1.5 eV": 0.22}, "shares_at_the_fermi_level_percent": {"Te 5p": 78, "Zr 4d": 7, "Ag 4d": 6, "Ba 5d": 4, "Te 5s": 1, "the rest": 4}, "states_at_the_fermi_level_per_eV_per_atom_of_its_element": {"Ag 4d": 0.23, "Ba 5d": 0.073, "Zr 4d": 0.27, "Te 5s": 0.005, "Te 5p": 0.59}}, "structure": {"cell": {"a": 4.409, "b": 19.884, "c": 13.715}, "sites": [["Ag", "4a", 0, 0.0668, 0], ["Ba", "4a", 0, 0.3771, 0.2661], ["Ba", "4a", 0, 0.38, 0.8986], ["Zr", "4a", 0, 0.3091, 0.5886], ["Te", "4a", 0, 0.0009, 0.3262], ["Te", "4a", 0, 0.161, 0.5831], ["Te", "4a", 0, 0.2012, 0.9416], ["Te", "4a", 0, 0.2003, 0.231], ["Te", "4a", 0, 0.4554, 0.6134]], "relaxed_in": "r²SCAN+rVV10", "starting_structure": "a calculated one from the Alexandria database"}, "ground_state": {"method": "r²SCAN+rVV10", "program": "our DFT code", "energy_above_hull_meV_per_atom": 67, "magnetic_order": "none"}, "notes_on_the_results": {"notes": ["Part of Zr 4d lies far down, among the s bands, which pull its lower mark down to −6.9 eV, so that isn't given as a value.", "Within 1.5 eV of the Fermi level the density of states, per eV and atom and averaged over about 0.1 eV, is highest (1.14) at −1.30 eV. Within 1.5 eV of the Fermi level it is lowest (0.023) at +0.50 eV."]}, "run_times": {"this_property": ["Our DFT code, r²SCAN+rVV10 single point with density of states, 2 runs (18 atoms, 192 k-points, 1,125-point k-mesh for the density of states): 2.9 to 7.3 min each on 16 vCPUs.", "Of these, the runs added for the analysis of the shells (methods run: r²SCAN+rVV10) used 46 vCPU-minutes.", "Of these, the runs added for the analysis of the Fermi level (methods run: r²SCAN+rVV10) used 1.9 vCPU-hours.", "A calculation may also rest on runs that weren't added for it."]}}